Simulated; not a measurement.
{"formula": "NaBa4Ga2B8O18Br3", "space_group": "P4_2nm", "property": "relaxed structure and formation energy", "method": {"name": "r²SCAN", "program": "dft", "known_error": "On oxides and halides in our tests, it missed measured formation enthalpies by 0.07 eV per atom and volumes by 1% on average. Its competing phases and elements may have used any of our builds. Put on one zero, their energies agreed within 0.13 meV per atom in nine of ten, but about one magnetic run in fifty ended in another state."}, "notes": ["A learned potential took the relaxation's first steps, and DFT finished it. No distortion of lower symmetry was looked for, except any that an order of spins or orbitals brings, so the crystal may be unstable against one.", "The hull is built from a list of measured and predicted phases of these elements, in the same method. Most of those were relaxed by a learned potential and then loosely by DFT, which in a few left the potential's cell as it was.", "A label such as B1 counts that element's sites, in the structure's order.", "Our list of phases has no other structure of this formula, so none was compared.", "The gap in r²SCAN is typically 20 to 30% too narrow, by our tests."], "structure": {"cell": {"a": 12.259, "c": 6.899}, "sites": [["Na", "2a", 0, 0, 0.0077], ["Ba", "8d", 0.02, 0.2738, 0.3461], ["Ga", "4c", 0.2059, 0.2059, 0.8419], ["B", "4c", 0.2706, 0.2706, 0.2166], ["B", "4c", 0.3207, 0.3207, 0.5428], ["B", "8d", 0.0325, 0.7688, 0.806], ["O", "4c", 0.1997, 0.1997, 0.1075], ["O", "4c", 0.2517, 0.2517, 0.4241], ["O", "4c", 0.3053, 0.3053, 0.7472], ["O", "8d", 0.0592, 0.803, 0.9912], ["O", "8d", 0.0716, 0.2407, 0.7422], ["O", "8d", 0.1132, 0.7467, 0.6729], ["Br", "2a", 0, 0, 0.4257], ["Br", "4b", 0, 0.5, 0.077]], "relaxed_in": "r²SCAN", "before_relaxation": {"source": "a calculated one from the Materials Project", "space_group": "P4_2nm", "cell": {"a": 12.39, "c": 6.989}, "sites": [["Na", "2a", 0, 0, 0], ["Ba", "8d", 0.0167, 0.2739, 0.3472], ["Ga", "4c", 0.2018, 0.2018, 0.842], ["B", "4c", 0.267, 0.267, 0.2166], ["B", "4c", 0.3162, 0.3162, 0.5414], ["B", "8d", 0.0368, 0.7673, 0.8067], ["O", "4c", 0.1965, 0.1965, 0.1074], ["O", "4c", 0.2475, 0.2475, 0.4225], ["O", "4c", 0.3008, 0.3008, 0.7446], ["O", "8d", 0.064, 0.7991, 0.9914], ["O", "8d", 0.0672, 0.2377, 0.7428], ["O", "8d", 0.1166, 0.7436, 0.6739], ["Br", "2a", 0, 0, 0.4257], ["Br", "4b", 0, 0.5, 0.0769]]}}, "values": {"formation_energy_eV_per_atom": -2.694, "energy_above_hull_meV_per_atom": 0, "cohesive_energy_eV_per_atom": 6.01, "band_gap_eV": 4.13, "gap_is_direct": true, "least_direct_gap_eV": 4.13, "density_g_per_cm3": 4.25, "volume_Å3_per_atom": 14.4, "magnetic_order": "none", "dimensions_of_bonding": 3, "is_polar": true, "nearest_neighbours_Å": {"B–O": 1.36, "Ga–O": 1.83, "Na–O": 2.52, "Ba–O": 2.79, "Na–Br": 2.88, "Ba–Br": 3.21}, "neighbours": {"Na": "4 O at 2.52 Å and 1 Br at 2.88 Å", "Ba": "7 O (6 at 2.79 to 2.90 and 1 at 3.33 Å) and 3 Br (1 at 3.21, 1 at 3.35 and 1 at 3.41 Å) [1 more O at 3.98 Å]", "Ga": "4 O (2 at 1.83 and 2 at 1.84 Å) [GaO₄ tetrahedron, angles 106 to 114°]", "B1 and B2": "4 O at 1.44 to 1.53 Å", "B3": "3 O (1 at 1.36 and 2 at 1.38 Å)", "O1 and O3": "1 B at 1.44 Å, 1 Ga at 1.84 Å (B–O–Ga 118 to 121°) and 2 Ba at 2.89 to 2.90 Å", "O2": "2 B at 1.45 and 1.47 Å (111° apart) and 2 Ba at 2.90 Å", "O4": "2 B at 1.38 and 1.53 Å (119° apart), 1 Na at 2.52 Å and 1 Ba at 2.80 Å", "O5": "1 B at 1.36 Å, 1 Ga at 1.83 Å (B–O–Ga 135°) and 1 Ba at 2.83 Å", "O6": "2 B at 1.38 and 1.49 Å (121° apart) and 2 Ba at 2.79 and 3.33 Å", "Br1": "1 Na at 2.88 Å and 4 Ba at 3.41 Å", "Br2": "4 Ba (2 at 3.21 and 2 at 3.35 Å)"}, "shortest_distances_of_other_pairs_Å": {"Na–B": 3.12, "Ba–B": 3.2, "Na–Ga": 3.75, "Ba–Ga": 3.86}, "lowest_mixture_of_other_formulas": [{"formula": "Ba2B5O9Br", "space_group": "Pnn2", "share_of_atoms": 0.748, "formation_energy_eV_per_atom": -2.822, "structure_is_from": "the Materials Project"}, {"formula": "BaGa4O7", "space_group": "P6_3/m", "share_of_atoms": 0.167, "formation_energy_eV_per_atom": -2.316, "structure_is_by_analogy": true}, {"formula": "NaBr", "space_group": "Fm-3m", "share_of_atoms": 0.056, "formation_energy_eV_per_atom": -1.807, "structure_is_from": "the Materials Project"}, {"formula": "Ba3(BO3)Br3", "space_group": "P-1", "share_of_atoms": 0.023, "formation_energy_eV_per_atom": -2.843, "structure_is_from": "the Materials Project"}, {"formula": "BaBr2", "space_group": "Pnma", "share_of_atoms": 0.007, "formation_energy_eV_per_atom": -2.547, "structure_is_from": "the Materials Project"}], "energy_above_that_mixture_meV_per_atom": -14}, "notes_on_the_results": {"notes": ["Through its 4 O and 1 Br, Na shares edges with 4 Ba and 2 B, and corners with 4 B. Through its 7 O and 3 Br, Ba shares faces with 1 Ba and 1 B, edges with 1 Na, 4 Ba and 2 B, and corners with 3 Ba, 3 Ga and 4 B. Through its 4 O, Ga shares corners with 6 Ba and 4 B. Through its 4 O, B1 shares faces with 2 Ba, and corners with 2 Ba, 1 Ga and 3 B (B–O–B 111 to 121°). Through its 4 O, B2 shares edges with 1 Na and 2 Ba, and corners with 2 Ba, 1 Ga and 3 B (B–O–B 111 to 119°). Through its 3 O, B3 shares an edge with 1 Ba, and corners with 1 Na, 2 Ba, 1 Ga and 2 B (B–O–B 119 to 121°).", "The formation energy is relative to bcc Na, bcc Ba, α-Ga, α-rhombohedral B, O₂ molecules and solid Br₂.", "The relaxed crystal is itself among the listed phases, one from the Materials Project, and the Materials Project or the COD lists a sample in its space group.", "No moments survive from a start with parallel spins.", "The band gap is direct, at Γ."]}, "run_times": {"relaxation_and_ground_state": ["The learned potential PET-MAD, first guess at the structure, which DFT may not use (72 atoms): 23 s on 4 vCPUs (AMD EPYC).", "r²SCAN single point, 2 runs (72 atoms): 27 s (8 k-points, spin-polarised) and 40 s (54 k-points) on 16 vCPUs (AMD EPYC).", "r²SCAN relaxation (72 atoms, 8 k-points, 5 steps): 20 s on 16 vCPUs (AMD EPYC).", "r²SCAN single point with band energies, 2 runs (72 atoms, 8 k-points): 19 s (bands at 3 k-points) and 57 s (bands at 30 k-points) on 16 vCPUs (AMD EPYC).", "Together these used 45 vCPU-minutes."]}}